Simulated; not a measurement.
{"material": "amorphous La₄₉Hf₂₃Zr₁₆Sc₁₂ oxide", "nominal_atomic_percent": {"Hf": 8.53, "La": 18.18, "O": 62.89, "Sc": 4.45, "Zr": 5.94}, "how_its_cells_were_made": "The learned potential PET-MAD-S 1.6 cooled 6 melts of about 100 atoms (starting temperature 3800 to 4500 K) at 83 to 99 K/ps, with its pressure corrected to DFT's, to 45% of their starting temperature, and then to 300 K in a few ps. VASP, in r²SCAN+rVV10 without spin, then relaxed each glass's atoms and volume at 0 K. Springs kept the hot anions from pairing. So fast a quench leaves more disorder than a real glass has, and the composition may really crystallise or unmix.", "cells": 6, "density": {"method": "The volume that VASP's r²SCAN+rVV10 gave after the learned potential's quench.", "known_error": "It was 4% from the measured density (root mean square) in 45 oxide glasses and dense films.", "g_per_cm3": 6.54}, "thermal_conductivity": {"method": "Calculated by the harmonic theory of Allen and Feldman, in r²SCAN+rVV10 without spin, by our plane-wave PAW DFT code. That relaxed each cell's atoms again at its volume, to 0.003 eV/Å, and found its force constants by perturbation theory, at 500 eV and Γ. They were interpolated to 4×4×4 wavevectors, with the long-ranged forces of the Born charges. A mode's diffusivity sums its couplings to the others by the heat flux, and we gave that sum's delta function a Gaussian's standard deviation of 0.95 to 0.99 meV, which is four spacings of the lower half of the modes. The modes have Bose–Einstein statistics, and the structure is frozen at every temperature. Anharmonicity, the long free paths of sound waves, any electrons' heat and a film's interfaces are left out.", "known_error": "It usually reads low, and it failed its check on films. For about 55 bulk oxide glasses at room temperature, it gave a median 0.8 of the measured value, and 0.65 to 1.1 for eight in ten. About a quarter of those were measured as diffusivities, which we multiplied by our own heat capacities. For 19 oxide and nitride films the median was 0.8 too, but that range was 0.5 to 1.6, and it predicted the changes between one laboratory's films no better than assuming none. In–Zn and In–Ga–Zn oxides read 0.45 to 0.75, and no oxide of Hf or Zr could be checked. Other temperatures are nearly unchecked, and the cold values can be much lower still, as Si₃N₄'s was at 100 K.", "numerical_tests": "In tests on three to fourteen oxide cells each, other k-points, a higher cutoff or HSE06 moved the value at 300 K by under 2%. Twice the atoms moved Al₂O₃'s by 2%, and SiO₂'s by −1 ± 8%. VASP's force constants, with our own sum, agreed within 3% in two cells.", "cautions": ["Some of these results are doubtful; see the notes after them."], "at_300_k_w_per_m_k": 0.764, "its_standard_error_over_the_cells": 0.008, "by_cell_at_300_k_w_per_m_k": {"1": 0.755, "2": 0.766, "3": 0.758, "4": 0.799, "5": 0.743, "6": 0.76}, "thermal_diffusivity_at_300_k_mm2_per_s": 0.336, "by_temperature_w_per_m_k": {"100 K": 0.403, "150 K": 0.547, "200 K": 0.648, "250 K": 0.717, "300 K": 0.764, "400 K": 0.819, "500 K": 0.849, "600 K": 0.866}, "notes_on_the_results": {"cautions": ["In cells 3 and 5, some interpolated modes away from Γ are imaginary, and are left out."]}}, "minimum_thermal_conductivity": {"method": "Cahill and Pohl's formula, for comparison, with the speeds of sound from Voigt's averages of VASP's r²SCAN+rVV10 elastic constants. For those a learned potential proposed how the ions follow a strain.", "known_error": "For about 75 oxides and nitrides, the value at 300 K was a median 1.0 times the measured one, and 0.7 to 1.6 for eight in ten. Such cells' Young's moduli average about a fifth under the measured ones, so the speeds are probably a tenth low.", "longitudinal_and_transverse_speeds_km_per_s": [4.79, 2.45], "at_300_k_w_per_m_k": 0.82, "at_high_temperature_w_per_m_k": 0.9}, "thermodynamics": {"method": "Our harmonic sums over the same r²SCAN+rVV10 modes of our DFT code, at constant volume.", "known_error": "They weren't checked against measurements. They leave out anharmonicity, expansion, the glass transition and the configurational entropy.", "heat_capacity_j_per_g_k": {"100 K": 0.158, "150 K": 0.231, "200 K": 0.284, "250 K": 0.321, "300 K": 0.347, "400 K": 0.378, "500 K": 0.395, "600 K": 0.405}, "vibrational_entropy_at_300_k_j_per_k_and_mole_of_atoms": 22.8, "zero_point_energy_mev_per_atom": 58.5}, "vibrations": {"method": "Our sums over the same harmonic r²SCAN+rVV10 modes and Allen–Feldman diffusivities of our DFT code, with the cells pooled. A participation ratio is 1 where all atoms share a mode's energy equally.", "known_error": "They weren't checked against measurements. In four cells of various glasses, VASP's wavenumbers agreed within about 5 cm⁻¹ (root mean square). So small a cell describes the lowest band poorly, and overstates a localised mode's participation ratio.", "columns": ["per cent of the modes", "their mean diffusivity in mm²/s", "per cent of the conductivity at 300 K", "their mean participation ratio at Γ", "per cent of the infrared intensity at Γ, by the Born charges of every cell"], "by_wavenumber_per_cm": {"0 to 50": [2.4, 0.745, 6.6, 0.19, 0.2], "50 to 100": [9.7, 0.478, 16.8, 0.24, 1.2], "100 to 150": [11.3, 0.389, 15.8, 0.28, 2.9], "150 to 200": [9.7, 0.317, 10.8, 0.36, 6.5], "200 to 250": [9.0, 0.258, 7.7, 0.39, 10.0], "250 to 300": [8.7, 0.273, 7.6, 0.38, 16.1], "300 to 350": [9.1, 0.304, 8.3, 0.36, 18.3], "350 to 400": [8.1, 0.315, 7.2, 0.36, 15.5], "400 to 450": [7.4, 0.301, 5.8, 0.33, 8.1], "450 to 500": [6.7, 0.295, 4.8, 0.31, 9.5], "500 to 550": [5.6, 0.282, 3.5, 0.3, 4.9], "550 to 600": [4.1, 0.287, 2.4, 0.28, 3.1], "600 to 650": [2.9, 0.264, 1.4, 0.25, 1.6], "650 to 700": [3.1, 0.167, 0.9, 0.17, 1.1], "700 to 750": [1.8, 0.07, 0.2, 0.09, 0.8], "750 to 800": [0.4, 0.027, 0.0, 0.04, 0.2]}}, "dielectric_response": {"method": "Perturbation theory in r²SCAN+rVV10 by our DFT code, on a shifted 2×2×2 mesh, with the ions' part from the harmonic modes at Γ. One soft mode can dominate that part in a cell, so these are medians over every cell.", "known_error": "These weren't themselves checked against measurements. In 356 oxide cells both constants were a median 2% above those of a method in VASP, whose static constant erred by about 25% against measured oxides. That one was 1.6 to 1.8 times too high for five of nine films with much La or Zr, and only 0.4 to 0.6 of the four highest measured constants, those of Nb₂O₅, SrTa₂O₆, LaLuO₃ and a bismuth borate.", "electronic_dielectric_constant": 4.28, "static_dielectric_constant": 22.9, "mean_born_charges_e": {"Hf": 4.81, "La": 4.18, "O": -2.58, "Sc": 3.69, "Zr": 4.87}}, "run_times": ["r²SCAN+rVV10 relaxation, perturbation theory with a field and Allen–Feldman sums in our DFT code, 6 runs (97 to 102 atoms): 712 to 853 s each on 16 vCPUs (AMD EPYC)."]}